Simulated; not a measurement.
{"formula": "MgMnNi4", "space_group": "F-43m", "property": "magnetic ground state among collinear orders", "method": {"name": "r²SCAN", "program": "dft", "known_error": "On metals of V to Ni other than oxides and halides in our tests, it told rightly whether a magnet has a net moment or is an antiferromagnet in 82 of 96, made strong magnets' net moments 14% too large on average, and gave moments to 13 of 22 that have no magnetic order. Its competing phases and elements may have used any of our builds. Put on one zero, their energies agreed within 0.13 meV per atom in nine of ten, but about one magnetic run in fifty ended in another state."}, "notes": ["The moments are spins alone, and a site's is that within a sphere whose radius is about 0.4 of its atom's shortest bond.", "Moments that are too large can reverse the polarisation's sign, as they do in iron.", "In our tests r²SCAN made most magnetic metals' net moments too large, a few by over half. A weak moment can be several times too large, and even a large one may not be real."], "caution": "Some of these results are doubtful; see the notes after them.", "values": {"magnetic_order": "ferromagnetic", "kind_of_order_is_decided_in_this_method": true, "net_moment_μB_per_formula_unit": 6.06, "magnetisation_T": 0.95, "site_moments_μB": {"Mg": -0.05, "Mn": 4.01, "Ni": 0.58}, "spin_polarisation_at_fermi_level_percent": -56, "list_of_orders": [{"order": "parallel spins", "energy_meV_per_magnetic_atom": 0}, {"order": "spins opposed in 1/4 of the Mn–Mn pairs at 4.72 Å and half at 6.68 Å", "energy_meV_per_magnetic_atom": 12.8}, {"order": "spins opposed in 2/3 of the Mn–Mn pairs at 4.72 Å and none at 6.68 Å", "energy_meV_per_magnetic_atom": 31}, {"order": "spins opposed in 2/3 of the Mn–Mn pairs at 4.72 Å and 1/3 at 6.68 Å", "energy_meV_per_magnetic_atom": 33}]}, "structure": {"cell": {"a": 6.675}, "sites": [["Mg", "4a", 0, 0, 0], ["Mn", "4c", 0.25, 0.25, 0.25], ["Ni", "16e", 0.625, 0.625, 0.625]], "relaxed_in": "r²SCAN", "starting_structure": "a calculated one from the Alexandria database"}, "ground_state": {"method": "r²SCAN", "program": "dft", "energy_above_hull_meV_per_atom": 36}, "notes_on_the_results": {"notes": ["By their coarse meshes of k-points, the list's energies can be several meV off.", "The polarisation is averaged over about 0.1 eV, and is negative since it favours the minority spin.", "This is the lowest state found from six collinear starts. The list's distances and energies, per Mn or Ni atom, are from rougher runs with fewer k-points, on the structure relaxed from parallel spins. With the full k-points, and relaxed only where that promised a gain, the best other state of short period (spins opposed in 2/3 of the pairs at 4.72 Å and none at 6.68 Å) lies 32 meV per Mn or Ni atom higher. An order that turns over less often, as with two layers up and two down, or unevenly, as with one spin in four, lies closer to parallel spins, at +13.4 meV per Mn or Ni atom with the full k-points, but isn't counted as the best other state. The list leaves out further states, from +34 up."]}}